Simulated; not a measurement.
{"subject": "GaN with As on 1.39% of the N sites (6.1×10²⁰ cm⁻³)", "series": ["Dopants on 1.39% of the N sites of GaN (6.1×10²⁰ cm⁻³)", "As on N in GaN"], "host": {"name": "GaN", "space_group": "P6_3mc", "conventional_vectors_ang": {"a": [1.592, 2.757, 0.0], "b": [1.592, -2.757, 0.0], "c": [0.0, 0.0, -5.184]}, "about": "Its lattice was relaxed beforehand in our DFT code, with r²SCAN.", "conduction_edge_at": "Γ", "valence_edge_at": "Γ"}, "cell": {"about": "One neutral dopant in a periodic cell with the undoped lattice, so the dopants form an ordered array, all of them substitutional, with no pairs, clusters or compensating defects. It doesn't show whether so much can be dissolved, or how much of it would be active in a real sample. In particular, one neutral dopant can't form a negative DX centre by taking another's electron.", "formula": "Ga72N71As", "nearest_dopants_apart_ang": 11.0, "vectors_ang": [[0.0, 11.029, 0.0], [-9.552, 5.515, 0.0], [0.0, 0.0, 15.553]]}, "structure": {"method": "r²SCAN in VASP 6.6.1 (our patched build), on a k-mesh of 3×3×3, through Γ, with our own optimiser. PBEsol first relaxed 6 starts with no symmetry in a cell of 72 atoms: the dopant on its site, with its neighbours moved out or in, with a bond broken in either of two ways, and shaken. r²SCAN then relaxed the lowest few there, each with the symmetry that it nearly had, and the best once more with no symmetry and a bond stretched. The lowest, and up to three others that might be lower at this concentration, were then relaxed in this cell. A form with less symmetry is taken only if it's lower by about 0.03 eV. In r²SCAN, a dopant whose valence differs from the replaced atom's began with a moment, and unless one is given lost it, or was lower without it. A hybrid's own relaxation, which wasn't run, might trap a carrier that this leaves free.", "site": "N site, beside 4 Ga", "point_group": "3m", "keeps_the_site's_symmetry": true, "dopant's_move_ang": 0.03, "bonds_ang": ["Ga 2.249", "Ga 2.249", "Ga 2.249", "Ga 2.260"], "the_replaced_atom's_bonds_ang": ["Ga 1.946", "Ga 1.946", "Ga 1.946", "Ga 1.954"], "atoms_near_the_dopant_ang": ["As 0.000 0.000 0.000", "Ga 0.000 2.112 0.771", "Ga -1.829 -1.056 0.771", "Ga 1.829 -1.056 0.771", "Ga 0.000 0.000 -2.260", "Ga 0.000 0.000 3.224", "N 0.000 1.894 -2.663", "N -1.640 -0.947 -2.663", "N 1.640 -0.947 -2.663", "N -1.626 2.841 0.026", "N 3.273 -0.013 0.026", "N 1.626 2.841 0.026", "N -1.647 -2.828 0.026", "N -3.273 -0.013 0.026", "N 1.647 -2.828 0.026", "N 0.000 1.893 2.698", "N -1.640 -0.947 2.698", "N 1.640 -0.947 2.698", "Ga 3.163 1.826 0.668", "Ga 0.000 -3.653 0.668", "Ga -3.163 1.826 0.668", "Ga -1.581 2.764 -1.933", "Ga -1.603 -2.752 -1.933", "Ga 3.185 -0.013 -1.933", "Ga 1.581 2.764 -1.933", "Ga -3.185 -0.013 -1.933", "Ga 1.603 -2.752 -1.933"]}, "lattice_strain": {"method": "r²SCAN in VASP 6.6.1 (our patched build): the doped cell's stress, less the undoped cell's and corrected for the plane waves' cutoff and the forces left on its atoms, over the host's stiffness. This is the strain that would free the cell, to first order, averaged over the dopant's orientations. It includes the free carriers' own effect. The bands below are at the undoped lattice, and the gap's further change is the undoped host's under this strain, in r²SCAN.", "known_error": "Against measured lattices, for 17 dopants in Si, Ge, diamond, GaAs, GaSb and two oxides, the median error in the strain over the dopants' density was 0.25 Å³, or 9%, with every sign right, which passed our check. In those oxides, Nb's in SrTiO₃ was 1% too large, and Sn's in In₂O₃ 37% too small. It has no layered host.", "mean_linear_strain_percent": 0.346, "by_axis_percent": {"across c": 0.329, "along c": 0.379}, "linear_strain_over_the_dopants'_density_ang3": 5.66, "gap's_further_change_eV": -0.073}, "bands": {"method": "Each method is a self-consistent run in VASP 6.6.1 (our patched build) on the structure above, with a Gaussian smearing of 0.08 eV and no spin–orbit coupling. Our own script unfolds its orbitals by projecting them on the host's Bloch states. A doped cell's band edge is where most of the weight of the host's edge state has gone, so the dopant's own states may lie in the gap beyond it. Where the dopant splits degenerate states, an edge or valley is the mean of those that fold onto one k-point of the cell. Changes are from the same cell with no dopant, and an edge's own shift is against the mean potential at the cores of the host's atoms beyond the dopant's neighbours. A share on an atom is that of the weight within all the atoms' spheres. Carriers count as free where over half of their orbital (or 35%, if that gives a whole number of them) lies on the host's few states nearest the edge, or nearly all on its nearest dozen, and the edge itself holds some. Two filled orbitals that share one such state evenly count as one. The plane waves reach 430 eV, with the PAW files As_GW, Ga_d_GW and N_GW. The array folds host states near the conduction edge onto each other, and the dopant's self-consistent potential mixes them. The scattering potential is the root-mean-square matrix element between those that first become nearly level, about 0.65 eV from the edge and 0.40 Å⁻¹ apart, times the cell's volume. Where a second band is nearly level at the same wavevector, the mean includes the element with it too, which may be zero by symmetry. In the Born approximation the rate of scattering between them goes as its square. It isn't a mobility, and says nothing of scattering between other states. It's left out where the dopant mixes them strongly with further levels. Levels are from the doped cell's valence edge, and their ranges are over the k-points that were run. The dopant's own are the states with over a quarter of their weight on it, within the energies that were looked at.", "known_error": "For 11 isovalent dopants in tetrahedral hosts and In₂O₃, HSE06's change of gap, with the lattice free, always had the measured sign, and a median error of 0.02 eV, or 18% (15 to 34% in the meta-GGAs). It missed our check on the differences between one host's dopants. In our tests on F in ZnO and Al in Si, a cutoff of 620 eV with finer grids moved the meta-GGAs' change of gap, Fermi level and mass by at most 1%. For Al in 54 atoms of Si, a finer k-mesh moved HSE06's by 3%, 1% and under 1%. The array's shape matters. For 147 dopants in two shapes of cell, scaled to one concentration, r²SCAN's change of gap differed by a median of 0.012 eV (28% of it), and for one in ten by over 0.04 eV, or more than its own size. ", "r²SCAN, a meta-GGA": {"k_mesh": "3×3×3, through Γ", "spin": "It was run without spin.", "outcome": "It gives no free carriers.", "undoped_gap_eV": 2.326, "gap_change_eV": -0.018, "conduction_edge": {"shift_eV": 0.035, "weight_kept_percent": 98, "on_the_dopant_percent": 0.5}, "valence_edge": {"shift_eV": 0.053, "weight_kept_percent": 94, "on_the_dopant_percent": 8.8, "split_between": [{"shift_eV": -0.117, "weight_percent": 53}, {"shift_eV": 0.277, "weight_percent": 41}]}, "gap_between_the_cell's_filled_and_empty_bands_at_the_k_points_run_eV": 2.084, "conduction_band_at_the_level_that_one_electron_for_each_dopant_would_reach": {"slope_over_the_undoped_band's": 1.0, "with_only_the_seven_nearest_put_down_to_the_array": 0.99, "with_the_array's_own_slowing": 0.99, "weight_kept_percent": 97, "on_the_dopant_percent": 0.5, "mostly_in_its_shell": "p", "on_the_replaced_atom_when_undoped_percent": 0.9}, "scattering_potential_for_electrons_eV_ang3": 28.0, "impurity_bands_in_the_gap": [{"mean_eV": 0.12, "range_eV": [0.03, 0.22], "filled_percent": 100, "on_the_dopant_percent": 19, "on_its_neighbours_percent": 14, "can_hold_electrons": 4}], "energies_looked_at_eV": [-1.3, 5.8], "notes": ["The cell's own gap is narrower than that between these edges, since other states lie between them."]}, "TASK, a meta-GGA made for band gaps": {"k_mesh": "3×3×3, through Γ", "spin": "It was run without spin.", "outcome": "It gives no free carriers.", "undoped_gap_eV": 2.982, "gap_change_eV": -0.023, "conduction_edge": {"shift_eV": 0.034, "weight_kept_percent": 98, "on_the_dopant_percent": 0.4}, "valence_edge": {"shift_eV": 0.057, "weight_kept_percent": 94, "on_the_dopant_percent": 9.0, "split_between": [{"shift_eV": -0.12, "weight_percent": 53}, {"shift_eV": 0.29, "weight_percent": 41}]}, "gap_between_the_cell's_filled_and_empty_bands_at_the_k_points_run_eV": 2.726, "conduction_band_at_the_level_that_one_electron_for_each_dopant_would_reach": {"slope_over_the_undoped_band's": 1.0, "with_only_the_seven_nearest_put_down_to_the_array": 0.99, "with_the_array's_own_slowing": 0.99, "weight_kept_percent": 97, "on_the_dopant_percent": 0.4, "on_the_replaced_atom_when_undoped_percent": 0.9}, "scattering_potential_for_electrons_eV_ang3": 30.0, "impurity_bands_in_the_gap": [{"mean_eV": 0.12, "range_eV": [0.04, 0.23], "filled_percent": 100, "on_the_dopant_percent": 20, "on_its_neighbours_percent": 13, "can_hold_electrons": 4}], "energies_looked_at_eV": [-1.3, 6.5], "notes": ["The cell's own gap is narrower than that between these edges, since other states lie between them."]}, "LAK, a meta-GGA made for gaps and bonding": {"k_mesh": "3×3×3, through Γ", "spin": "It was run without spin.", "outcome": "It gives no free carriers.", "undoped_gap_eV": 2.699, "gap_change_eV": -0.017, "conduction_edge": {"shift_eV": 0.037, "weight_kept_percent": 98, "on_the_dopant_percent": 0.4}, "valence_edge": {"shift_eV": 0.054, "weight_kept_percent": 94, "on_the_dopant_percent": 8.8, "split_between": [{"shift_eV": -0.115, "weight_percent": 53}, {"shift_eV": 0.279, "weight_percent": 40}]}, "gap_between_the_cell's_filled_and_empty_bands_at_the_k_points_run_eV": 2.456, "conduction_band_at_the_level_that_one_electron_for_each_dopant_would_reach": {"slope_over_the_undoped_band's": 1.0, "with_only_the_seven_nearest_put_down_to_the_array": 0.99, "with_the_array's_own_slowing": 0.99, "weight_kept_percent": 97, "on_the_dopant_percent": 0.5, "on_the_replaced_atom_when_undoped_percent": 0.9}, "scattering_potential_for_electrons_eV_ang3": 30.0, "impurity_bands_in_the_gap": [{"mean_eV": 0.12, "range_eV": [0.03, 0.23], "filled_percent": 100, "on_the_dopant_percent": 20, "on_its_neighbours_percent": 14, "can_hold_electrons": 4}], "energies_looked_at_eV": [-1.3, 6.2], "notes": ["The cell's own gap is narrower than that between these edges, since other states lie between them."]}, "no_result": {"HSE06": "It wasn't run in this cell."}, "agreement": "The methods agree on the number of free carriers. At the undoped lattice the gap narrows in r²SCAN, TASK and LAK."}, "run_times": ["PBEsol relaxation of a doped cell in VASP, 6 runs (72 atoms): 216 to 396 s each on 8 vCPUs (AMD EPYC).", "r²SCAN relaxation of a doped cell in VASP, 3 runs (72 to 144 atoms): 1,108 to 5,976 s each on 32 vCPUs (AMD EPYC).", "r²SCAN bands of the doped cell in VASP (144 atoms): 1,609 s on 32 vCPUs (AMD EPYC).", "r²SCAN bands of the undoped cell in VASP (144 atoms): 2,691 s on 32 vCPUs (AMD EPYC).", "TASK bands of the doped cell in VASP (144 atoms): 2,544 s on 32 vCPUs (AMD EPYC).", "TASK bands of the undoped cell in VASP (144 atoms): 1,520 s on 32 vCPUs (AMD EPYC).", "LAK bands of the doped cell in VASP (144 atoms): 1,577 s on 32 vCPUs (AMD EPYC).", "LAK bands of the undoped cell in VASP (144 atoms): 2,446 s on 32 vCPUs (AMD EPYC).", "r²SCAN stress of the doped cell in VASP (144 atoms): 3,185 s on 32 vCPUs (Intel Xeon).", "r²SCAN stress of the undoped cell in VASP (144 atoms): 1,853 s on 32 vCPUs (AMD EPYC)."]}